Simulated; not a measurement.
{"formula": "TiNi10B3", "space_group": "Fm-3m", "property": "orbital make-up of the electronic states", "method": {"name": "r²SCAN, with Löwdin's projections of the states", "program": "our DFT code", "known_error": "In our tests on 61 crystals, our DFT code and VASP agreed within 0.05 eV on a centre and 1 point on a share nine times in ten, but another choice of orbitals often changes a share by 10 to 60% of itself, and typically moves a centre by 0.1 eV, or by 0.3 for an early metal's d and 0.7 for a metal's p."}, "notes": ["Our DFT code projects the states on free atoms' orbitals, made orthogonal by Löwdin's method, and our own script averages over energy, so counts and shares are approximate.", "A shell's centre is the mean energy of the middle 80% of its filled states, over all its element's atoms, and its marks are the means around their 10% and 90% points. Its count includes its share of the bonds, so a formally empty shell has one too.", "Energies are from the Fermi level, and states are counted down to −12 eV, or −17 for Ti 3d and B 2p. A shell may have gaps between its marks, so its centre is a mean and needn't be a level. Weight in a distant band can pull a mark far out, and the centre too.", "Densities of states are of both spins, and are converged to about 5%, except beside narrow peaks and in dips. Those at the Fermi level are averaged over about 0.1 eV, so beside a steep edge they take in its tail.", "The rest of the states lies in shells that aren't named, such as most elements' outer s, or in no orbital, as between the atoms. Most metals' empty p shells aren't projected on, so their neighbours' counts and shares take in part of that weight."], "structure": {"cell": {"a": 10.356}, "sites": [["Ti", "8c", 0.25, 0.25, 0.25], ["Ni", "32f", 0.3826, 0.3826, 0.3826], ["Ni", "48h", 0, 0.1688, 0.1688], ["B", "24e", 0.2688, 0, 0]], "relaxed_in": "r²SCAN", "starting_structure": "a calculated one from the Alexandria database"}, "values": {"filled_shells": {"Ti 3d": {"electrons_per_atom": 2.8, "centre_eV": -2.81, "lower_mark_eV": -4.8, "upper_mark_eV": -0.9}, "Ni 3d": {"electrons_per_atom": 8.8, "centre_eV": -2.28, "lower_mark_eV": -4.3, "upper_mark_eV": -0.6}, "B 2p": {"electrons_per_atom": 2.8, "centre_eV": -4.79, "lower_mark_eV": -6.7, "upper_mark_eV": -2.3}}, "states_at_the_fermi_level_per_eV_per_atom": 0.48, "mean_states_per_eV_per_atom_in_ranges_from_the_fermi_level": {"−1.5 to 0 eV": 1.45, "−0.3 to 0 eV": 0.51, "0 to 0.3 eV": 0.56, "0 to 1.5 eV": 0.54}, "shares_at_the_fermi_level_percent": {"Ni 3d": 69, "B 2p": 9, "Ti 3d": 8, "the rest": 14}, "states_at_the_fermi_level_per_eV_per_atom_of_its_element": {"Ti 3d": 0.54, "Ni 3d": 0.46, "B 2p": 0.2}}, "ground_state": {"method": "r²SCAN", "program": "our DFT code", "energy_above_hull_meV_per_atom": 40, "magnetic_order": "none"}, "notes_on_the_results": {"notes": ["Within 1.5 eV of the Fermi level the density of states, per eV and atom and averaged over about 0.1 eV, is highest (2.16) at −1.30 eV. Within 1.5 eV of the Fermi level it is lowest (0.15) at +0.70 eV."]}, "run_times": {"this_property": ["Our DFT code, r²SCAN single point with density of states (28 atoms, 6×6×6 k-mesh, 11×11×11 k-mesh for the density of states): 25 s on 16 vCPUs (AMD EPYC)."]}}